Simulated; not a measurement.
{"formula": "C26H34N2O4", "space_group": "P-1", "property": "refractive index and optical absorption", "method": {"name": "r²SCAN+rVV10 by independent particles, moved to HSE06's gap, without excitons, local fields, phonons or spin–orbit coupling", "program": "dft", "known_error": "In our tests on three crystals of molecules or rare-gas atoms the refractive index was 6 to 9% too high, partly because their relaxed cells are denser than the measured ones."}, "notes": ["Local fields, which are strong in a molecule or a molecular ion, would lower the index most along its bonds, and can halve the birefringence, though they hardly changed a carbonate's.", "The onsets rest on HSE06's gap, which is too narrow in such crystals, and leave out excitons, which lower a real edge and so take back much of that error, or reverse it. In our two tests, that gap lay 0.3 and 0.4 eV above the measured edge of absorption.", "The remaining notes are on the crystal's structure and ground state.", "In a crystal of molecules, the gap in r²SCAN+rVV10 was typically 35 to 45% narrower than by G₀W₀ in our tests."], "values": {"refractive_index_at_long_wavelengths": 1.84, "electronic_permittivity": 3.39, "refractive_index_at_589_nm": 1.98, "refractive_index_at_589_nm_by_polarisation": {"at 56° from c": 1.6, "at 19° from a": 2.0, "at 32° from b": 2.28}, "birefringence_at_long_wavelengths": 0.493, "birefringence_at_589_nm": 0.679, "abbe_number": 5.5, "onset_of_direct_absorption_at_1_per_μm_eV": 2.97, "onset_above_band_gap_eV": 0.03, "onset_of_direct_absorption_at_10_per_μm_eV": 2.98, "direct_absorption_at_589_nm_per_μm": 0, "efficiency_of_an_ideal_solar_cell_0.5_μm_thick_by_direct_absorption_percent": 4.8}, "structure": {"cell": {"a": 6.727, "b": 9.079, "c": 9.97, "alpha": 110.03, "beta": 106.65, "gamma": 93.18}, "sites": [["C", "2i", 0.0092, 0.2476, 0.3908], ["C", "2i", 0.0638, 0.4495, 0.1939], ["C", "2i", 0.1065, 0.996, 0.3966], ["C", "2i", 0.1223, 0.5071, 0.7769], ["C", "2i", 0.1621, 0.9036, 0.4989], ["C", "2i", 0.1668, 0.6798, 0.6333], ["C", "2i", 0.1977, 0.3637, 0.2533], ["C", "2i", 0.2036, 0.2935, 0.3641], ["C", "2i", 0.2185, 0.5642, 0.6954], ["C", "2i", 0.2886, 0.9535, 0.0722], ["C", "2i", 0.353, 0.826, 0.1346], ["C", "2i", 0.3901, 0.3497, 0.8177], ["C", "2i", 0.4516, 0.2351, 0.8957], ["H", "2i", 0.0066, 0.0833, 0.7126], ["H", "2i", 0.1077, 0.4953, 0.117], ["H", "2i", 0.1486, 0.9944, 0.0966], ["H", "2i", 0.2107, 0.7953, 0.4368], ["H", "2i", 0.2488, 0.0343, 0.3785], ["H", "2i", 0.2219, 0.7263, 0.0873], ["H", "2i", 0.2528, 0.9077, 0.9497], ["H", "2i", 0.2978, 0.9716, 0.6001], ["H", "2i", 0.2906, 0.7132, 0.5942], ["H", "2i", 0.3375, 0.3511, 0.2195], ["H", "2i", 0.3222, 0.1352, 0.8539], ["H", "2i", 0.36, 0.5202, 0.6806], ["H", "2i", 0.3598, 0.292, 0.6958], ["H", "2i", 0.3843, 0.8725, 0.2568], ["H", "2i", 0.4145, 0.0568, 0.1219], ["H", "2i", 0.4818, 0.2929, 1.0173], ["H", "2i", 0.4817, 0.5485, 0.1372], ["O", "2i", 0.2037, 0.4054, 0.8432], ["O", "2i", 0.3761, 0.2653, 0.4307], ["N", "2i", 0.0177, 0.1374, 0.4597]], "relaxed_in": "r²SCAN+rVV10", "starting_structure": "a measured one from the Crystallography Open Database"}, "ground_state": {"method": "r²SCAN+rVV10", "program": "dft", "energy_above_hull_meV_per_atom": 191, "magnetic_order": "none"}, "notes_on_the_results": {"notes": ["Every transition is moved up by 0.66 eV, which makes the least direct gap 2.97 eV, as in HSE06. The band gap in HSE06 is 2.95 eV, and without phonons nothing is absorbed between the two.", "The transition across r²SCAN+rVV10's least direct gap, at Γ, is weak: its Kane energy 2|p|²/m is 0.48 eV, as a mean over polarisations. The first transition at that point whose mean Kane energy is 1 eV or more lies 0.56 eV higher. But absorption is strong just above that gap, so the transition across the least direct gap doesn't describe the edge.", "Some polarisation reaches 1 per μm at 2.97 eV, and at 3.11 eV all of them do, a spread of 0.14 eV. The first polarisation lies at 37° from a and the last at 55° from b, 88° apart.", "Up to 10 eV, the mean ε₂, smoothed by 0.1 eV, has peaks of 5.4 at 3.3 eV, 2.1 at 4.8 eV, 1.3 at 5.3 eV and 1.1 at 6.3 eV.", "Sunlight (AM1.5G) offers 2.2 mA/cm² above the band gap of 2.95 eV, of which a film 500 nm thick on a mirror, with no reflection at its front, absorbs 2.0. With only the radiative loss of a perfect absorber with that gap, a film's efficiency would be 4.8%.", "The remaining notes are on the crystal's structure and ground state.", "Its volume ends 6% smaller than in the measured structure from which it began. The calculation leaves out thermal and zero-point expansion."]}, "run_times": {"this_property": ["HSE06 single point with band energies (66 atoms, 16 k-points, bands at 4 k-points): 23 s on 32 vCPUs (AMD EPYC).", "r²SCAN+rVV10 single point with independent-particle optics (66 atoms, 45 k-points, 229 bands, k·p interpolation between the k-points): 43 s on 16 vCPUs (AMD EPYC).", "r²SCAN+rVV10 single point with independent-particle optics (66 atoms, 45 k-points, 1 k-point for the optics, 82 empty bands): 36 s on 16 vCPUs (AMD EPYC).", "Together these used 33 vCPU-minutes."]}}